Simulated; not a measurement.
{"material": "amorphous Hf₈₃W₁₇ oxide", "nominal_atomic_percent": {"Hf": 26.18, "O": 68.45, "W": 5.36}, "how_its_cells_were_made": "The learned potential PET-MAD-S 1.6 cooled 6 melts of about 99 atoms (starting temperature 4300 to 4500 K) at 95 to 99 K/ps, with its pressure corrected to DFT's, to 45% of their starting temperature, and then to 300 K in a few ps. VASP, in r²SCAN+rVV10 without spin, then relaxed each glass's atoms and volume at 0 K. Springs kept the hot anions from pairing. So fast a quench leaves more disorder than a real glass has, and the composition may really crystallise or unmix.", "cell": "Number 4 of 6. One cell's values scatter about the glass's.", "atoms_in_the_cell": {"Hf": 26, "O": 67, "W": 5}, "structure": {"method": "A learned potential's quench, last relaxed in r²SCAN+rVV10 by our DFT code.", "cubic_cell_side_angstrom": 10.852, "positions_angstrom": {"Hf": [[10.26, 3.0, 1.8], [5.42, 8.2, 3.56], [1.48, 0.2, 0.12], [4.66, 0.66, 2.05], [7.1, 6.68, 0.25], [8.85, 4.37, 9.72], [3.89, 3.03, 10.7], [2.09, 8.07, 1.23], [4.61, 5.74, 2.06], [3.82, 6.44, 5.98], [0.66, 7.57, 4.76], [4.39, 10.62, 9.67], [9.2, 4.1, 4.62], [1.52, 4.42, 4.15], [1.81, 3.99, 7.91], [5.93, 4.42, 4.86], [3.42, 2.35, 5.45], [5.57, 3.03, 7.98], [4.27, 6.28, 9.24], [1.32, 5.12, 0.23], [7.86, 10.7, 0.75], [7.33, 6.05, 7.39], [7.12, 3.03, 2.0], [9.91, 8.41, 10.81], [6.49, 1.11, 4.73], [1.58, 10.52, 7.11]], "O": [[3.56, 10.26, 7.65], [10.74, 10.71, 4.06], [9.2, 5.17, 7.84], [7.93, 8.52, 0.55], [6.39, 6.66, 9.1], [6.47, 7.88, 6.59], [3.63, 7.38, 2.45], [8.83, 4.14, 2.64], [5.13, 6.27, 4.37], [10.38, 4.0, 0.11], [7.13, 9.26, 4.06], [3.28, 1.14, 0.47], [5.55, 2.59, 5.94], [3.29, 4.5, 1.13], [6.73, 0.94, 2.66], [8.84, 7.52, 7.44], [3.43, 2.77, 7.43], [4.24, 8.45, 5.35], [4.9, 1.69, 9.3], [10.36, 0.3, 7.23], [9.36, 2.84, 6.23], [0.6, 1.34, 1.7], [4.88, 9.67, 2.47], [4.58, 1.27, 4.04], [5.43, 5.2, 6.79], [5.11, 6.34, 0.25], [7.2, 4.05, 8.44], [5.86, 10.77, 0.27], [2.95, 5.5, 7.68], [5.74, 9.48, 8.71], [3.74, 4.24, 4.83], [7.72, 5.25, 5.44], [1.94, 0.84, 5.46], [9.32, 10.37, 10.37], [9.01, 10.07, 2.34], [4.08, 7.64, 7.71], [4.69, 4.29, 9.35], [5.35, 2.51, 1.15], [8.58, 1.9, 1.05], [3.02, 9.56, 10.84], [0.59, 9.44, 0.81], [9.57, 8.33, 4.75], [2.67, 6.64, 10.49], [0.94, 4.42, 2.16], [2.32, 2.53, 3.62], [0.06, 8.22, 9.05], [2.25, 6.26, 4.75], [5.78, 10.57, 6.07], [2.04, 3.43, 9.9], [10.63, 5.49, 4.49], [9.61, 2.5, 8.92], [7.47, 4.59, 0.38], [1.53, 0.38, 9.07], [10.69, 2.67, 3.85], [6.39, 6.99, 2.22], [9.02, 6.48, 10.09], [1.41, 3.55, 6.0], [7.36, 1.36, 7.64], [8.42, 0.38, 5.19], [0.53, 6.61, 6.73], [5.84, 4.36, 2.86], [0.51, 5.32, 9.04], [2.46, 10.84, 2.78], [7.36, 2.9, 4.22], [0.42, 6.91, 0.75], [1.31, 8.94, 6.08], [1.18, 8.15, 3.03]], "W": [[1.22, 0.97, 3.57], [10.35, 6.75, 8.11], [5.22, 9.12, 6.98], [8.85, 9.82, 4.11], [9.13, 1.6, 7.47]]}}, "density": {"method": "The volume that VASP's r²SCAN+rVV10 gave after the learned potential's quench.", "known_error": "It was 4% from the measured density (root mean square) in 45 oxide glasses and dense films.", "g_per_cm3": 8.62}, "thermal_conductivity": {"method": "Calculated by the harmonic theory of Allen and Feldman, in r²SCAN+rVV10 without spin, by our plane-wave PAW DFT code. That relaxed the cell's atoms again at its volume, to 0.003 eV/Å, and found its force constants by perturbation theory, at 500 eV and Γ. They were interpolated to 4×4×4 wavevectors, with the long-ranged forces of the Born charges. A mode's diffusivity sums its couplings to the others by the heat flux, and we gave that sum's delta function a Gaussian's standard deviation of 1.1 meV, which is four spacings of the lower half of the modes. The modes have Bose–Einstein statistics, and the structure is frozen at every temperature. Anharmonicity, the long free paths of sound waves, any electrons' heat and a film's interfaces are left out.", "known_error": "It usually reads low, and it failed its check on films. For about 55 bulk oxide glasses at room temperature, it gave a median 0.8 of the measured value, and 0.65 to 1.1 for eight in ten. About a quarter of those were measured as diffusivities, which we multiplied by our own heat capacities. For 19 oxide and nitride films the median was 0.8 too, but that range was 0.5 to 1.6, and it predicted the changes between one laboratory's films no better than assuming none. In–Zn and In–Ga–Zn oxides read 0.45 to 0.75, and no oxide of Hf or Zr could be checked. Other temperatures are nearly unchecked, and the cold values can be much lower still, as Si₃N₄'s was at 100 K.", "at_300_k_w_per_m_k": 0.759, "along_x_y_and_z_at_300_k_w_per_m_k": [0.826, 0.678, 0.773], "by_temperature_w_per_m_k": {"100 K": 0.388, "150 K": 0.526, "200 K": 0.628, "250 K": 0.704, "300 K": 0.759, "400 K": 0.83, "500 K": 0.87, "600 K": 0.895}}, "dielectric_response": {"method": "Perturbation theory in r²SCAN+rVV10 by our DFT code, on a shifted 2×2×2 mesh, with the ions' part from the harmonic modes at Γ. One soft mode can dominate that part in a cell.", "known_error": "These weren't themselves checked against measurements. In 356 oxide cells both constants were a median 2% above those of a method in VASP, whose static constant erred by about 25% against measured oxides. That one was 1.6 to 1.8 times too high for five of nine films with much La or Zr, and only 0.4 to 0.6 of the four highest measured constants, those of Nb₂O₅, SrTa₂O₆, LaLuO₃ and a bismuth borate.", "electronic_dielectric_constant": 4.26, "static_dielectric_constant": 18.2, "mean_born_charges_e": {"Hf": 5.07, "O": -2.41, "W": 5.87}}, "run_times": ["r²SCAN+rVV10 relaxation, perturbation theory with a field and Allen–Feldman sums in our DFT code (98 atoms): 1,001 s on 16 vCPUs (Intel Xeon)."]}